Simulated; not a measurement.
{"formula": "Cs5AuO2(CO3)", "space_group": "Pmm2", "property": "effective masses", "method": {"name": "r²SCAN+rVV10 without spin–orbit coupling or phonons, as the bare bands' conductivity masses, averaged over each edge's carriers at 300 K", "program": "The DFT code and BoltzTraP2 26.3.1"}, "notes": ["A carrier's mass is the harmonic mean over directions.", "The distance to the next band is the least at one k-point, among the states within 0.1 eV of the edge.", "Spin–orbit coupling on its heavy atoms can change the masses markedly.", "Coordinates of k are in the reciprocal axes of the conventional cell.", "The remaining notes are on the crystal's structure and ground state.", "In our tests on compounds of Rh, Ir, Pd, Pt or Au with oxygen or a halogen, the gap in r²SCAN+rVV10 was typically 30 to 50% narrower than HSE06's, which may itself be too wide."], "caution": "Some of these results are doubtful; see the notes after them.", "values": {"electron_mass_mₑ": 1.3, "electron_masses_by_direction_mₑ": {"along b": 0.92, "along a": 1.1, "along c": 3.0}, "electron_density_of_states_mass_mₑ": 1.5, "effective_density_of_conduction_states_at_300_K_per_cm3": 4.5e+19, "conduction_bottom_at": "zone-boundary point k = (0, 0, 0.5)", "distance_to_the_next_conduction_band_eV": 1.35, "hole_mass_mₑ": 2.2, "hole_masses_by_direction_mₑ": {"along a": 0.79, "along b": 16, "along c": 26}, "hole_density_of_states_mass_mₑ": 5.1, "effective_density_of_valence_states_at_300_K_per_cm3": 2.9e+20, "valence_top_at": "zone-boundary point k = (0, 0.5, 0)", "distance_to_the_next_valence_band_eV": 0.06}, "structure": {"cell": {"a": 5.722, "b": 9.714, "c": 5.867}, "sites": [["Cs", "1a", 0, 0, 0], ["Cs", "2g", 0, 0.2606, 0.476], ["Cs", "2h", 0.5, 0.2723, 0.946], ["Au", "1b", 0, 0.5, 0.9815], ["C", "1c", 0.5, 0, 0.4951], ["O", "1c", 0.5, 0, 0.7162], ["O", "2g", 0, 0.2939, 0.9832], ["O", "2h", 0.5, 0.1158, 0.3855]], "relaxed_in": "r²SCAN+rVV10", "starting_structure": "a calculated one, made by putting other elements into a structure from the Materials Project or the Crystallography Open Database and relaxing it with the learned potential PET-OMat"}, "ground_state": {"method": "r²SCAN+rVV10", "program": "dft", "energy_above_hull_meV_per_atom": 62, "magnetic_order": "none"}, "notes_on_the_results": {"notes": ["The gap of these bands, 1.18 eV, is well under HSE06's with spin–orbit coupling, 2.19, so their edges may be other states than the real ones, or have other shapes."], "on_the_method": {"known_error": "These bands' gap is far from HSE06's, which our tests don't cover, and a light band's mass can then be off by a factor of two or more."}}, "run_times": {"this_property": ["r²SCAN+rVV10 single point with band energies, 5 runs (12 atoms, 36 k-points): from 8 s (bands at 36 k-points) to 34 s (bands at 181 k-points) on 16 vCPUs (Intel Xeon), summing to 2.0 min.", "BoltzTraP2, band interpolation and Boltzmann transport (12 atoms, 3 bands, 433 irreducible k-points): 4 s on 4 vCPUs (AMD EPYC).", "Together these used 33 vCPU-minutes."]}}